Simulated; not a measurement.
{"formula": "Ba2Ta2O7", "space_group": "C2/m", "property": "Seebeck coefficient against doping and temperature", "of": {"carriers": "holes"}, "method": {"name": "Boltzmann equation at a constant relaxation time, on r²SCAN's bands with spin–orbit coupling", "program": "The DFT code and BoltzTraP2 26.3.1", "known_error": "In our only tests with gaps over 1 eV in r²SCAN, on three oxides and TiCoSb, whose gaps reach 2.2 eV, it fell short of all 14 measured coefficients, typically by a third."}, "notes": ["BoltzTraP2 interpolated the bands from 161 k-points that symmetry leaves distinct, and misses further points near the edges by about 1 meV.", "Each mass is that of one parabolic band with as many holes and the same conductivity or Seebeck coefficient.", "The values without an axis are for grains of all orientations side by side. In so low a symmetry the axes are the conductivity's principal ones, which are found anew at each doping and temperature.", "While one sign of carrier conducts, the coefficient depends on how the relaxation time changes with energy, and not on its length. The second set of values has scattering in proportion to the density of states, which in doped crystals missed measurements by more, nearly always falling short, and sometimes had the wrong sign.", "Doping only moves the Fermi level in the static crystal's bands, which is crude at 10²¹ per cm³. Phonon drag and polarons are left out, and whether the crystal can be so doped or so heated isn't calculated.", "The remaining notes are on the crystal's structure and ground state.", "In a wide-gap oxide of Ti, V, Nb, Ta, Mo or W, the gap in r²SCAN is typically 0 to 15% below the measured edge of absorption, by our tests."], "caution": "Some of these results are doubtful; see the notes after them.", "values": {"net_doping_per_cm3": [1e+18, 1e+19, 1e+20, 1e+21], "seebeck_coefficient_microvolt_per_K": {"300 K": [701, 503, 307, 126], "600 K": [787, 589, 391, 198], "900 K": [836, 638, 440, 243]}, "seebeck_coefficient_with_scattering_by_density_of_states_microvolt_per_K": {"300 K": [632, 434, 240, 66], "600 K": [728, 530, 332, 139], "900 K": [784, 586, 388, 192]}, "seebeck_coefficient_by_axis_microvolt_per_K": {"best conducting": {"300 K": [701, 503, 307, 124], "600 K": [779, 580, 382, 187], "900 K": [823, 625, 427, 229]}, "second": {"300 K": [690, 492, 296, 113], "600 K": [782, 583, 386, 194], "900 K": [836, 638, 440, 245]}, "third": {"300 K": [718, 520, 325, 150], "600 K": [811, 613, 415, 222], "900 K": [857, 658, 460, 264]}}, "conductivity_over_relaxation_time_1e18_per_ohm_m_s": {"300 K": [0.0071, 0.071, 0.69, 5.7], "600 K": [0.0037, 0.037, 0.37, 3.2], "900 K": [0.0023, 0.023, 0.23, 2.1]}, "conductivity_over_relaxation_time_by_axis_1e18_per_ohm_m_s": {"best conducting": {"300 K": [0.01, 0.1, 0.98, 8.0], "600 K": [0.0051, 0.051, 0.5, 4.3], "900 K": [0.003, 0.03, 0.3, 2.7]}, "second": {"300 K": [0.0071, 0.071, 0.69, 5.3], "600 K": [0.0035, 0.035, 0.34, 2.9], "900 K": [0.0021, 0.021, 0.21, 1.9]}, "third": {"300 K": [0.0042, 0.042, 0.41, 3.7], "600 K": [0.0026, 0.026, 0.26, 2.4], "900 K": [0.0018, 0.018, 0.18, 1.7]}}, "fermi_level_below_the_valence_band_top_eV": {"300 K": [-0.15, -0.09, -0.03, 0.05], "600 K": [-0.37, -0.25, -0.13, -0.01], "900 K": [-0.62, -0.44, -0.26, -0.08]}, "conductivity_mass_in_electron_masses": {"300 K": [4.0, 4.0, 4.1, 5.0], "600 K": [7.6, 7.6, 7.7, 8.8], "900 K": [12, 12, 12, 13]}, "seebeck_mass_in_electron_masses": {"300 K": [5.0, 5.0, 5.0, 4.8], "600 K": [4.9, 4.9, 4.9, 4.7], "900 K": [4.7, 4.7, 4.7, 4.6]}, "highest_power_factor_over_relaxation_time_1e10_W_per_m_K2_s": {"300 K": 9.9, "600 K": 13, "900 K": 12}, "doping_at_that_power_factor_per_cm3": {"300 K": 5e+20, "600 K": 1e+21, "900 K": 1e+21}, "seebeck_coefficient_at_that_power_factor_microvolt_per_K": {"300 K": 174, "600 K": 198, "900 K": 243}, "gap_of_these_bands_eV": 4.7}, "structure": {"cell": {"a": 7.961, "b": 10.555, "c": 5.474, "beta": 101.68}, "sites": [["Ba", "4g", 0, 0.304, 0], ["Ta", "4i", 0.2229, 0, 0.4143], ["O", "2c", 0, 0, 0.5], ["O", "4i", 0.3858, 0, 0.7038], ["O", "8j", 0.2396, 0.1428, 0.2298]], "relaxed_in": "r²SCAN", "starting_structure": "a calculated one from the Alexandria database"}, "ground_state": {"method": "r²SCAN", "program": "dft", "energy_above_hull_meV_per_atom": 145, "magnetic_order": "none"}, "notes_on_the_results": {"notes": ["The bands have a gap of 4.70 eV, against a gap of 4.71 eV without spin–orbit coupling.", "Within 0.3 eV of their top, the valence bands have maxima at a point near k = (0, 0.43, 0) (2 valleys), at the zone-boundary point k = (0, 0, 0.5) (one valley, 0.04 eV lower), at the zone-boundary point k = (0, 1, 0.5) (one valley, 0.09 eV lower), at Γ (one valley, 0.12 eV lower) and further off at other points. Here k is in the reciprocal axes of the conventional cell. Valleys with a barrier of under 15 meV between them count as one.", "The highest power factor is sought among the dopings of 10¹⁷ to 10²¹ per cm³ that give the coefficient the carriers' own sign, and leave the Fermi level within 0.5 eV of the gap. At 600 and 900 K it is still rising at one of those limits.", "The remaining notes are on the crystal's structure and ground state.", "Another structure of this formula, one from the Materials Project in space group Cmcm, lies 132 meV per atom below the crystal."]}, "run_times": {"this_property": ["r²SCAN+SOC single point with band energies, 3 runs (11 atoms, 48 k-points): from 14 s (bands at 35 k-points) to 27 s (bands at 91 k-points) on 16 vCPUs (Intel Xeon), summing to 62 s.", "BoltzTraP2, band interpolation and Boltzmann transport (11 atoms, 12 bands, 161 irreducible k-points): 6 s on 4 vCPUs (AMD EPYC).", "BoltzTraP2, band interpolation and search for valleys (11 atoms, 12 bands, 161 irreducible k-points): 3 s on 4 vCPUs (AMD EPYC).", "Together these used 17 vCPU-minutes."]}}